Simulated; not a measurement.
{"formula": "Tl4CdI6", "space_group": "P4/mnc", "property": "a U for most anions' p and metals' d shells, and the gap", "method": {"name": "ACBN0, starting from the crystal as relaxed in r²SCAN+rVV10", "program": "Octopus 16.4; Quantum ESPRESSO 7.5", "run_in": "PBEsol+U by ACBN0", "as_run": ["Octopus calculated a U, less its J, for each shell below, from its own orbitals and occupations by ACBN0, self-consistently in PBEsol, without spin or spin–orbit coupling and with no atom moved."], "by_quantity": ["band gap: PBEsol with ACBN0's U's"], "in_general": "ACBN0 gives most anions' p shells and most metals' filled or filling d shells a U, from their Hartree–Fock energy, self-consistently in PBEsol without spin–orbit coupling. Its orbitals aren't orthogonalised, which can change gaps by 1 eV. A magnet starts from its ground state's order, and its orbitals' states aren't searched. On 67 crystals, four magnetic, our tests missed measured gaps by 0.5 eV on average, and by up to 2.4. Octopus calculates the U's and the bands, and Quantum ESPRESSO checks the gap with the same U's. Our own scripts read the gaps from them."}, "notes": ["Octopus calculated a U, less its J, for each shell below, from its own orbitals and occupations by ACBN0, self-consistently in PBEsol, without spin or spin–orbit coupling and with no atom moved.", "The band edges were sought on the k-mesh, and at the ground state's own edges and nearest valleys."], "values": {"band_gap_by_ACBN0_in_eV": 2.51, "mean_U_of_the_most_electronegative_anion's_p_shell_by_ACBN0_in_eV": 3.8}, "structure": {"cell": {"a": 9.102, "c": 9.706}, "sites": [["Tl", "8g", 0.1457, 0.6457, 0.25], ["Cd", "2a", 0, 0, 0], ["I", "4e", 0, 0, 0.2933], ["I", "8h", 0.1417, 0.3122, 0]], "relaxed_in": "r²SCAN+rVV10", "starting_structure": "a measured one from the Crystallography Open Database"}, "notes_on_the_results": {"notes": ["Hubbard U: Cd 4d 14.42, Tl 5d 13.91, I1 5p 3.86 and I2 5p 3.74 eV. No other shell gets one. A state counts towards a U by its share on that shell, so the U is smaller, often by half, where the shell's band mixes with another.", "Band gap: those U's give 2.51 eV (Quantum ESPRESSO, which checks it, gives 2.53 eV). It is direct. In plain PBEsol, on the same structure, the gap is 1.87 eV."]}, "run_times": {"this_calculation": ["Octopus, PBEsol ACBN0 self-consistent DFT+U ground state with a second run without U (22 atoms, 2×2×2 k-mesh, 54×54×58 real-space grid): 3.9 h on 32 vCPUs (Intel Xeon)."]}}